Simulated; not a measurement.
{"formula": "K2CrO4", "space_group": "Pnma", "property": "dielectric response", "method": {"name": "r²SCAN perturbation theory, at 0 K", "program": "dft", "known_error": "In our tests against measurements, in r²SCAN, electronic permittivities under 5, in transition metals' compounds, were typically 10% off (4 crystals), and static ones under 20 were 4% off (85, mostly measured at room temperature)."}, "notes": ["The indices and the reflectance, at normal incidence, hold well below the gap and above the vibrations, and the polarisability is by Clausius and Mossotti's relation. A single permittivity is a mean over directions, and the single index and the reflectance follow from the mean electronic permittivity. The principal indices are listed lowest first, and the birefringence is their spread.", "Tensors have x along a and y in the plane of a and b, and a Born tensor is that of the atom at its site's listed position, with a row for each direction of the field. An element's sites are numbered in the structure's order.", "The listed frequencies are harmonic, at Γ and transverse, with each degenerate set given once. Stability away from Γ wasn't calculated.", "The remaining notes are on the crystal's structure and ground state.", "In a chromate or an alkali metal's vanadate, the gap in r²SCAN can be too wide, as four were by 15 to 23% in our tests."], "caution": "Some of these results are doubtful; see the notes after them.", "structure": {"cell": {"a": 7.633, "b": 5.856, "c": 10.348}, "sites": [["K", "4c", 0.0128, 0.25, 0.198], ["K", "4c", 0.3364, 0.25, 0.9153], ["Cr", "4c", 0.2712, 0.25, 0.5781], ["O", "4c", 0.2001, 0.25, 0.4279], ["O", "4c", 0.4855, 0.25, 0.5813], ["O", "8d", 0.1959, 0.0214, 0.651]], "relaxed_in": "r²SCAN", "starting_structure": "a measured one from the Crystallography Open Database"}, "values": {"static_permittivity": 7.14, "electronic_permittivity": 2.7, "ionic_permittivity": 4.45, "refractive_index": 1.64, "principal_refractive_indices": [1.631, 1.646, 1.649], "birefringence": 0.018, "reflectance_below_the_gap": 0.059, "electronic_polarisability_Å3_per_formula_unit": 9.97, "static_permittivity_tensor": [[5.54, 0, 0], [0, 8.5, 0], [0, 0, 7.39]], "electronic_permittivity_tensor": [[2.72, 0, 0], [0, 2.71, 0], [0, 0, 2.66]], "born_charges_e": [{"site": "K1", "mean": 1.3, "tensor": [[1.16, 0, 0.02], [0, 1.34, 0], [0, 0, 1.41]]}, {"site": "K2", "mean": 1.2, "tensor": [[1.37, 0, -0.05], [0, 1.16, 0], [0.02, 0, 1.07]]}, {"site": "Cr", "mean": 2.75, "tensor": [[2.86, 0, -0.09], [0, 2.8, 0], [0.02, 0, 2.6]]}, {"site": "O1", "mean": -1.32, "tensor": [[-0.92, 0, -0.59], [0, -0.74, 0], [-0.51, 0, -2.31]]}, {"site": "O2", "mean": -1.28, "tensor": [[-2.61, 0, 0.03], [0, -0.6, 0], [-0.04, 0, -0.64]]}, {"site": "O3", "mean": -1.33, "tensor": [[-0.93, -0.5, 0.36], [-0.54, -1.98, 0.71], [0.25, 0.68, -1.07]]}], "infrared_active_frequencies_cm-1": [57, 59, 85, 91, 95, 112, 114, 115, 122, 137, 140, 145, 147, 160, 173, 181, 353, 358, 368, 399, 401, 401, 414, 419, 910, 912, 921, 925, 931, 949, 976], "permittivity_that_each_adds": [0.54, 0.22, 0.01, 0.01, 0.66, 0.81, 0.01, 0.11, 0.02, 0.0, 0.45, 0.31, 0.19, 0.22, 0.47, 0.03, 0.0, 0.0, 0.0, 0.01, 0.0, 0.01, 0.01, 0.0, 0.03, 0.01, 0.12, 0.08, 0.11, 0.0, 0.0], "other_optical_frequencies_cm-1": [25, 35, 46, 54, 63, 69, 70, 79, 87, 88, 94, 97, 97, 109, 109, 112, 112, 118, 121, 122, 124, 133, 142, 145, 145, 158, 164, 166, 180, 351, 357, 357, 362, 363, 396, 402, 403, 404, 409, 416, 418, 906, 913, 917, 921, 921, 923, 928, 947, 963], "highest_polar_longitudinal_frequency_cm-1": 991}, "measured": ["Measured: refractive index 1.74 (orthorhombic, at 589 nm, 298 K, anisotropic crystal).", "Measured: refractive index 1.74 (rhombic, at 589 nm).", "Measured: refractive index 1.722 (tarapacaite, α, orthorhombic, single crystal, at 589 nm).", "Measured: static permittivity 7.3 (293 K)."], "ground_state": {"method": "r²SCAN", "program": "dft", "energy_above_hull_meV_per_atom": 0, "magnetic_order": "none"}, "notes_on_the_results": {"notes": ["Of the 4.45 that the ions add to the mean permittivity, 0.81 comes from the vibration at 112 cm⁻¹ (kinetic energy 68% K and 23% O), 0.66 from that at 95 cm⁻¹ (75% K and 15% O) and 0.54 from that at 57 cm⁻¹ (91% O). The polar vibrations' mean frequency, weighted by what each adds and taken over inverse squares, is 99 cm⁻¹.", "The lowest optical vibration's kinetic energy is 56% O, 29% K and 15% Cr, and the highest one's 69% O and 31% Cr.", "The lowest vibration at Γ, at 25 cm⁻¹, is too near zero to tell whether the crystal would distort.", "The structure's symmetry forbids piezoelectricity."]}, "run_times": {"this_property": ["r²SCAN DFPT Γ-point phonons, permittivity and Born charges with their ground state (28 atoms, 24 k-points, further k-points of its own for the field's response): 1.7 min on 16 vCPUs (Intel Xeon)."]}}